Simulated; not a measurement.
{"formula": "SrLaOsO6", "space_group": "P-31c", "property": "magnetic ground state among collinear orders", "method": {"name": "r²SCAN", "program": "dft", "known_error": "On oxides and halides that come out as metals without a U in our tests, it told rightly whether a magnet has a net moment or is an antiferromagnet in 25 of 44, and gave moments to 32 of 38 that have no magnetic order. Its competing phases and elements may have used any of our builds. Put on one zero, their energies agreed within 0.13 meV per atom in nine of ten, but about one magnetic run in fifty ended in another state."}, "notes": ["The moments are spins alone, and a site's is that within a sphere whose radius is about 0.4 of its atom's shortest bond. That holds only a third to three quarters of a 4d or 5d ion's spin.", "The values with spin–orbit coupling rest on a further run, with no atom moved and the spins started along c. All the others leave it out.", "The polarisation is averaged over about 0.1 eV.", "Without a U, r²SCAN can turn an insulating oxide or halide with moments into a metal.", "The magnetic orders were compared without spin–orbit coupling, which is strong on Os, and can change which is lowest.", "r²SCAN can give a metal moments that are too large, or that the real one lacks, and can choose the wrong order."], "caution": "Some of these results are doubtful; see the notes after them.", "values": {"magnetic_order": "ferromagnetic", "kind_of_order_is_decided_in_this_method": true, "net_moment_μB_per_formula_unit": 1.0, "magnetisation_T": 0.083, "site_moments_μB": {"Os": 0.44, "O": 0.03}, "spin_polarisation_at_fermi_level_percent": 100, "whole_band_gap_of_the_insulating_spin_eV": 1.71, "with_spin_orbit": {"sizes_of_spin_moments_μB": {"Os": 0.4}, "net_spin_moment_μB_per_formula_unit": 0.92}, "without_it_on_the_same_k_points": {"sizes_of_spin_moments_μB": {"Os": 0.44}, "net_spin_moment_μB_per_formula_unit": 1.0}, "list_of_orders": [{"order": "parallel spins", "energy_meV_per_magnetic_atom": 0}, {"order": "spins opposed in none of the Os–Os pairs at 5.80 Å and half at 5.87 Å", "energy_meV_per_magnetic_atom": 12.8}, {"order": "spins opposed in 2/3 of the Os–Os pairs at 5.80 Å and 2/3 at 5.87 Å", "energy_meV_per_magnetic_atom": 18.6}, {"order": "spins opposed in none of the Os–Os pairs at 5.80 Å and all at 5.87 Å", "energy_meV_per_magnetic_atom": 27}]}, "structure": {"cell": {"a": 5.795, "c": 9.637}, "sites": [["Sr", "2b", 0, 0, 0], ["La", "2c", "1/3", "2/3", 0.25], ["Os", "2d", "2/3", "1/3", 0.25], ["O", "12i", 0.0645, 0.3974, 0.64]], "relaxed_in": "r²SCAN", "starting_structure": "a calculated one from the Alexandria database"}, "ground_state": {"method": "r²SCAN", "program": "dft", "energy_above_hull_meV_per_atom": 95}, "notes_on_the_results": {"notes": ["By their coarse meshes of k-points, the list's energies can be several meV off.", "This is the lowest state found from 16 collinear starts. The list's distances and energies, per Os, are from rougher runs with fewer k-points, on one structure close to the final one. With the two compared states relaxed and with the full k-points, the best other state lies 13.2 meV per Os higher. The list leaves out further states, from +28 up.", "A distortion to a lower symmetry strains the crystal by up to 0.2% and shifts atoms by up to 0.02 Å, which is averaged out in the structure that is given.", "It is a half-metal, with its gap in the minority spin."]}}